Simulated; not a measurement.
{"material": "amorphous Mg₀.₆La₀.₄O₁.₂ on monolayer MoSe₂", "family": "amorphous insulators on monolayer channels", "design": {"channel": "MoSe2", "host": "Mg", "guest": "La", "share": 0.4, "nitrogen": 0}, "what": "one cell of amorphous Mg₀.₆La₀.₄O₁.₂", "formula": "La20Mg30O60", "method": "Quenched from the melt with the learned potential PET-MAD, which also gave the vibrations, and relaxed with its cell in r²SCAN (our DFT code). The gap with vibrations is from one snapshot, so its difference from the gap at rest is noisy. A gap is at Γ. It passes over one filled level for every 20 anions, and up to as many empty ones that are spread over fewer than ten atoms. The optical permittivity is from r²SCAN in VASP.", "check_against_measurements": {"summary": "This method failed its check, against 20 barriers for holes by photoemission on MoS₂ and WS₂ of one or more layers. A change of insulator was 1.31 eV off (root mean square), where 0.5 was allowed and predicting no change gives 1.28. The values were 1.0 eV off, and the worst, one each of TiO₂ and ZnO, 2.5 eV. Three changes of channel on silica were 0.95 eV off, against 0.57. Six conduction edges by internal photoemission were from 0.4 eV too low to 1.4 eV too high. These figures are from before hydrogen was tethered to the anions in the melt. The channel's gap, which the barrier for electrons subtracts, is unchecked, as are the density, the permittivity and the bonds.", "properties": {}}, "caveats": ["By our own rule, a cell is partly crystallised if its cations' strongest Bragg peak is over half a perfect crystal's. Glassy ones have 0.15 to 0.4 of it, and some lie between.", "The hybrid's gaps of these glasses can miss those of real films by about 2 eV either way. Silica's is 9.9 eV against a measured 8.9 (Afanas'ev and Stesmans, 2000)."], "quench_ps": 13.8, "partly_crystallised": false, "density_g_cm3": 4.448, "optical_permittivity_zz": 3.447, "gap_ev": {"r2scan": 3.372, "hse06": 4.34, "dielectric_dependent_pbe0": 5.421, "dielectric_dependent_pbe0_with_vibrations": 5.387}, "cations": {"La": {"anions_around": 6.25, "median_bond_angstrom": 2.451}, "Mg": {"anions_around": 4.3, "median_bond_angstrom": 2.01}}, "largest_force_left_ev_angstrom": 0.026, "structure_from_learned_potential": {"lattice_angstrom": [[11.848, 0.0, 0.0], [0.0, 11.848, 0.0], [0.0, 0.0, 11.848]], "sites_fractional": [["O", 0.3054, 0.4138, 0.186], ["O", 0.02, 0.9704, 0.7233], ["O", 0.5291, 0.2363, 0.4181], ["Mg", 0.4079, 0.9937, 0.17], ["O", 0.1848, 0.6243, 0.3814], ["La", 0.3505, 0.5003, 0.4845], ["O", 0.8061, 0.3455, 0.5385], ["O", 0.5323, 0.3199, 0.1877], ["O", 0.9354, 0.4262, 0.738], ["Mg", 0.9242, 0.0292, 0.2685], ["O", 0.9129, 0.3808, 0.0058], ["La", 0.7197, 0.6832, 0.094], ["O", 0.0223, 0.9324, 0.1756], ["Mg", 0.4442, 0.7736, 0.0858], ["La", 0.8406, 0.824, 0.7417], ["Mg", 0.8455, 0.4977, 0.6031], ["La", 0.1924, 0.8835, 0.7976], ["Mg", 0.6764, 0.9527, 0.1941], ["La", 0.0752, 0.7082, 0.5616], ["Mg", 0.2001, 0.2507, 0.5684], ["La", 0.6392, 0.3928, 0.348], ["O", 0.7253, 0.2045, 0.9938], ["O", 0.1627, 0.3222, 0.7233], ["La", 0.687, 0.0995, 0.4465], ["O", 0.2837, 0.9208, 0.2523], ["O", 0.3401, 0.151, 0.187], ["O", 0.0302, 0.1642, 0.2452], ["O", 0.8996, 0.7294, 0.1303], ["O", 0.0021, 0.1541, 0.9647], ["O", 0.3463, 0.6449, 0.0957], ["O", 0.7718, 0.2585, 0.2998], ["La", 0.1416, 0.0698, 0.0836], ["Mg", 0.337, 0.6213, 0.7593], ["O", 0.1572, 0.8783, 0.4653], ["O", 0.9161, 0.8194, 0.5338], ["O", 0.7402, 0.6134, 0.649], ["Mg", 0.9542, 0.5751, 0.8372], ["Mg", 0.4958, 0.3761, 0.865], ["Mg", 0.7419, 0.0347, 0.9753], ["Mg", 0.2144, 0.6314, 0.992], ["Mg", 0.5901, 0.2728, 0.0457], ["O", 0.6083, 0.4283, 0.9782], ["O", 0.6447, 0.5603, 0.2363], ["O", 0.2319, 0.5434, 0.6474], ["O", 0.5386, 0.7973, 0.2233], ["Mg", 0.2915, 0.9743, 0.4169], ["O", 0.2598, 0.1298, 0.4704], ["La", 0.4212, 0.0655, 0.8797], ["Mg", 0.5512, 0.3247, 0.608], ["O", 0.7131, 0.9262, 0.354], ["O", 0.184, 0.2631, 0.0592], ["O", 0.4194, 0.5721, 0.3187], ["O", 0.2562, 0.7202, 0.8602], ["Mg", 0.0837, 0.4992, 0.3934], ["La", 0.0878, 0.3303, 0.9102], ["O", 0.6155, 0.0188, 0.8593], ["Mg", 0.4266, 0.1486, 0.5277], ["Mg", 0.687, 0.0828, 0.7216], ["La", 0.4812, 0.5089, 0.1162], ["O", 0.0287, 0.2141, 0.5664], ["O", 0.5748, 0.1533, 0.6232], ["O", 0.3791, 0.4821, 0.8403], ["Mg", 0.2703, 0.5763, 0.2315], ["Mg", 0.9033, 0.2714, 0.6568], ["O", 0.9978, 0.7005, 0.7387], ["Mg", 0.7578, 0.836, 0.4814], ["O", 0.3768, 0.3098, 0.6064], ["O", 0.5468, 0.0391, 0.2506], ["O", 0.3681, 0.9443, 0.7339], ["Mg", 0.8902, 0.8895, 0.0715], ["La", 0.196, 0.2762, 0.2797], ["O", 0.4502, 0.9272, 0.0204], ["O", 0.8716, 0.9433, 0.9097], ["La", 0.6197, 0.6036, 0.8185], ["O", 0.8293, 0.1698, 0.7592], ["O", 0.1822, 0.3777, 0.4528], ["Mg", 0.0866, 0.4492, 0.6457], ["La", 0.1341, 0.8012, 0.2673], ["La", 0.9357, 0.2832, 0.4036], ["Mg", 0.5438, 0.8943, 0.3586], ["La", 0.0254, 0.0124, 0.5378], ["La", 0.5202, 0.8647, 0.6413], ["La", 0.8746, 0.2313, 0.1218], ["O", 0.6022, 0.7493, 0.4641], ["O", 0.8873, 0.0812, 0.4204], ["O", 0.0185, 0.4178, 0.2678], ["Mg", 0.5912, 0.8622, 0.9313], ["La", 0.9788, 0.5473, 0.1106], ["O", 0.9933, 0.5272, 0.5268], ["O", 0.6455, 0.7947, 0.7883], ["Mg", 0.5998, 0.6159, 0.5647], ["O", 0.083, 0.5343, 0.9404], ["O", 0.8163, 0.0376, 0.1436], ["O", 0.7064, 0.8761, 0.0506], ["O", 0.6105, 0.3864, 0.7504], ["La", 0.769, 0.3577, 0.8668], ["Mg", 0.4815, 0.187, 0.2701], ["O", 0.472, 0.6621, 0.6667], ["O", 0.5544, 0.6953, 0.9856], ["O", 0.7157, 0.9507, 0.6075], ["Mg", 0.3434, 0.2825, 0.0834], ["O", 0.4472, 0.2515, 0.96], ["O", 0.5522, 0.4692, 0.5089], ["Mg", 0.3031, 0.399, 0.7239], ["Mg", 0.5508, 0.669, 0.324], ["Mg", 0.9447, 0.0693, 0.8355], ["O", 0.2307, 0.0166, 0.9236], ["O", 0.4526, 0.9732, 0.4741], ["O", 0.8045, 0.5934, 0.913], ["O", 0.1375, 0.6435, 0.1475]]}, "structure_after_r2scan": {"lattice_angstrom": [[11.719, -0.038, -0.003], [-0.038, 11.867, -0.081], [-0.003, -0.081, 11.993]], "sites_fractional": [["O", 0.3013, 0.4179, 0.1814], ["O", 0.0209, 0.9757, 0.7205], ["O", 0.5218, 0.2362, 0.4135], ["Mg", 0.4037, 0.9901, 0.1723], ["O", 0.1881, 0.6255, 0.3854], ["La", 0.3561, 0.5074, 0.4904], ["O", 0.7985, 0.3434, 0.5423], ["O", 0.5196, 0.3129, 0.1805], ["O", 0.9349, 0.4272, 0.7401], ["Mg", 0.9148, 0.0269, 0.2722], ["O", 0.9118, 0.3834, 0.0155], ["La", 0.7229, 0.6732, 0.0769], ["O", 0.0199, 0.9313, 0.1808], ["Mg", 0.4503, 0.773, 0.0846], ["La", 0.8381, 0.8246, 0.7366], ["Mg", 0.8414, 0.4963, 0.6059], ["La", 0.1852, 0.8784, 0.7999], ["Mg", 0.6709, 0.9428, 0.1896], ["La", 0.0719, 0.7092, 0.5621], ["Mg", 0.2037, 0.2554, 0.5698], ["La", 0.6293, 0.3931, 0.3436], ["O", 0.7228, 0.2007, 0.9928], ["O", 0.1656, 0.3245, 0.7286], ["La", 0.682, 0.1013, 0.4441], ["O", 0.2901, 0.9144, 0.2644], ["O", 0.3328, 0.1462, 0.1862], ["O", 0.0238, 0.1663, 0.2452], ["O", 0.9012, 0.7257, 0.1204], ["O", 0.9982, 0.157, 0.9643], ["O", 0.351, 0.6457, 0.0991], ["O", 0.7661, 0.2598, 0.3015], ["La", 0.1335, 0.0716, 0.0838], ["Mg", 0.3348, 0.6256, 0.759], ["O", 0.1601, 0.8759, 0.4736], ["O", 0.9161, 0.8197, 0.5334], ["O", 0.7421, 0.6197, 0.645], ["Mg", 0.9576, 0.5793, 0.8389], ["Mg", 0.4978, 0.372, 0.8615], ["Mg", 0.7411, 0.0314, 0.9735], ["Mg", 0.217, 0.6342, 0.9971], ["Mg", 0.5864, 0.269, 0.042], ["O", 0.6076, 0.4237, 0.9784], ["O", 0.6503, 0.5571, 0.228], ["O", 0.2294, 0.5445, 0.6505], ["O", 0.5467, 0.7969, 0.2196], ["Mg", 0.2959, 0.9712, 0.4269], ["O", 0.2575, 0.1211, 0.4894], ["La", 0.4177, 0.0583, 0.8846], ["Mg", 0.5623, 0.3298, 0.6081], ["O", 0.7188, 0.9294, 0.3498], ["O", 0.1835, 0.2639, 0.0585], ["O", 0.4278, 0.5674, 0.321], ["O", 0.2563, 0.7197, 0.8653], ["Mg", 0.0882, 0.4988, 0.4003], ["La", 0.0871, 0.3306, 0.9127], ["O", 0.6136, 0.0158, 0.8556], ["Mg", 0.4265, 0.1542, 0.5319], ["Mg", 0.6856, 0.0848, 0.7203], ["La", 0.4808, 0.5073, 0.1125], ["O", 0.0292, 0.2253, 0.5679], ["O", 0.579, 0.1584, 0.6191], ["O", 0.3917, 0.489, 0.8338], ["Mg", 0.2755, 0.5806, 0.2367], ["Mg", 0.8986, 0.2721, 0.6577], ["O", 0.0012, 0.7065, 0.7431], ["Mg", 0.7595, 0.8417, 0.4782], ["O", 0.3816, 0.3161, 0.6075], ["O", 0.5446, 0.0358, 0.2507], ["O", 0.3641, 0.9408, 0.7358], ["Mg", 0.8884, 0.8872, 0.0701], ["La", 0.1903, 0.2859, 0.2734], ["O", 0.4527, 0.9264, 0.0243], ["O", 0.8744, 0.9416, 0.9079], ["La", 0.6118, 0.6005, 0.8071], ["O", 0.8291, 0.1702, 0.7603], ["O", 0.1904, 0.3784, 0.4519], ["Mg", 0.0843, 0.4471, 0.6491], ["La", 0.1339, 0.8043, 0.274], ["La", 0.9314, 0.2858, 0.4076], ["Mg", 0.5444, 0.8932, 0.3569], ["La", 0.034, 0.021, 0.5394], ["La", 0.5187, 0.8666, 0.6389], ["La", 0.8684, 0.2291, 0.1244], ["O", 0.6053, 0.7514, 0.4571], ["O", 0.889, 0.0845, 0.4252], ["O", 0.0208, 0.42, 0.2737], ["Mg", 0.5916, 0.8582, 0.9262], ["La", 0.9848, 0.5458, 0.1172], ["O", 0.9916, 0.5225, 0.5292], ["O", 0.6419, 0.7927, 0.7826], ["Mg", 0.6039, 0.6219, 0.5571], ["O", 0.0843, 0.5354, 0.9446], ["O", 0.8129, 0.0351, 0.1417], ["O", 0.7076, 0.8701, 0.0446], ["O", 0.6176, 0.3886, 0.7515], ["La", 0.7731, 0.3592, 0.8725], ["Mg", 0.4771, 0.1818, 0.2681], ["O", 0.4662, 0.6618, 0.654], ["O", 0.553, 0.6934, 0.9777], ["O", 0.7127, 0.9507, 0.6064], ["Mg", 0.3466, 0.2789, 0.0861], ["O", 0.4422, 0.2494, 0.9544], ["O", 0.5599, 0.4707, 0.509], ["Mg", 0.3058, 0.4045, 0.7235], ["Mg", 0.5598, 0.6687, 0.3165], ["Mg", 0.9439, 0.0701, 0.8349], ["O", 0.2264, 0.0072, 0.9305], ["O", 0.46, 0.9747, 0.4758], ["O", 0.8001, 0.5869, 0.9031], ["O", 0.1421, 0.6486, 0.1533]]}, "run_times": ["r²SCAN and HSE06 on the channel in our DFT code, 2 runs (3 to 12 atoms): 10 to 58 s each on 16 vCPUs (AMD EPYC).", "melt, quench and vibrations of the glass with PET-MAD, 6 runs (110 atoms): 2,169 to 2,348 s each on 4 vCPUs (AMD EPYC).", "r²SCAN relaxation of the glass in our DFT code, 6 runs (110 atoms): 108 to 551 s each on 16 vCPUs (AMD EPYC).", "levels of the glass in our DFT code, once with HSE06 and twice with dielectric-dependent PBE0, 6 runs (110 atoms): 311 to 497 s each on 16 vCPUs (AMD EPYC).", "melt and quench of the film with PET-MAD, 16 runs (144 atoms): 2,261 to 2,611 s each on 4 vCPUs (AMD EPYC).", "relaxation of the sheet on the film with PET-MAD and D3, 16 runs (180 atoms): 464 to 1,614 s each on 4 vCPUs (AMD EPYC).", "r²SCAN+rVV10 relaxation of the stack in our DFT code, 16 runs (180 atoms): 114 to 231 s each on 16 vCPUs (AMD EPYC)."]}